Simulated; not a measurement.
{"material": "amorphous SiO₂/largely crystalline HfO₂ with an oxide layer of W, at 3.6×10¹⁴ cations/cm²", "family": "thinner and thicker dipole layers between amorphous silica and largely crystalline hafnia", "design": {"dopant": "W", "codopant": null, "share": 50, "cations": 4}, "added_cations_1e14_per_cm2": {"W": 3.63}, "method": "Learned potentials made this structure. NEP89 quenched the two films, and PET-MAD relaxed them, and then, with every mass set to 25 u, melted the middle of the stack at 5000 K, held it at 3200 K for 4.5 ps, cooled it to 1400 K in 9 ps and then to 100 K, and relaxed it. r²SCAN at 500 eV (PAW, Γ point, dipole correction) then relaxed it for up to 12 steps, towards 0.12 eV/Å. Atoms tagged 0 stayed where the potentials put them, and those tagged 2 moved as one body. The undoped stacks' and crystalline oxides' values were calculated beforehand in the DFT code, with the same PAW files. A threshold shift is the vacuum step of a blank, which is the same stack with a layer of HfO₂, less this stack's. The blank's layer has as many cations as this one. What HSE06 adds to the blank is taken from a blank with eight. No cell was tested for whether bonds still join the silica to the hafnia.", "check_against_measurements": "At this dose the method failed its check. With La, Al and Y, mean shifts from the blank were 0.165 V off, where predicting no shift gives 0.166, though the three came out in the measured order. From the stack with no layer, which wasn't the check's zero, they were 0.05 V off. The measured values were interpolated or scaled from other doses, and the other elements and quantities are unchecked at this one. No measured shift was compared for W.", "limits": "There is no silicon channel, gate metal or fixed charge, and the layer was put at the interface by hand. The potentials have no explicit long-range electrostatics. PET-MAD's energies favour large dipoles more than r²SCAN's do, so it probably exaggerates differences between layers. The slab's free faces can set its gap. The melt's height is fixed by an assumed volume for each oxide, which the added thickness mostly repeats.", "note": "This is one small glass. Its step scatters from glass to glass by 0.6 to 1.2 V, depending on the layer, so only the mean of many is a prediction. A state's shares are as the DFT code divides it among the atoms, and another division would give other shares.", "zero_of_the_shifts": "The blank only adds HfO₂ to HfO₂, which should shift nothing, yet its vacuum step lies 0.21 ± 0.05 V from that of the stack with no layer, for an unknown cause. So the zero of these shifts is unsure by about that much, and those from the blank were mostly more negative than the measured ones. This layer's mean shift is negative from the blank and positive from the stack with no layer, so the calculation doesn't show which way it moves a threshold.", "threshold_shift_of_all_cells_V": {"mean": -0.189, "standard_error": 0.075, "cells": 126, "mean_from_the_stack_with_no_layer": 0.023}, "r2SCAN": {"vacuum_step_hafnia_less_silica_eV": -0.794, "slab_gap_eV": 3.023, "highest_filled_state_shares": {"O": 0.95, "Si": 0.0, "Hf": 0.05, "W": 0.0}, "lowest_empty_state_shares": {"O": 0.38, "Si": 0.0, "Hf": 0.05, "W": 0.57}, "threshold_shift_V": -0.878, "largest_force_left_eV_per_angstrom": 0.097, "dopants": {"W": {"effective_coordination_number": 4.54, "oxygen_bond_angstrom": 1.843, "share_of_its_oxygens_on_Si": 0.05, "share_of_its_oxygens_on_Hf": 0.8}}, "Si_O_Si_bridges": 47, "oxygens_on_one_Si": 2, "O_O_bonds": 0}, "structure_from_the_learned_potentials": {"cell_angstrom": [10.5, 10.5, 29.0], "elements": "O Si O O O O O O O O O O O Si Si Si O O Si Si O O O O Si Si O Si Si O Si O Si O O O O Si O Si Si O O O Si O O O O O Si O O O O O O O Si O Si O Si O O Si Si Si Si O O O Hf O O Hf Hf O O O O O O O O O O O O Hf O O O Hf O Hf O O O O O O Hf O Hf O O Hf Hf Hf O O Hf O O O Hf Hf O O O O Hf O Hf Hf O Hf O Hf O Hf O O Hf Hf O O O Hf O O O Hf O W O O O O O W O O W W O O O O", "tags": "0110011100010000110011011111000110010011100000101001011000011110001100111112112222211121222111121121222111221121222211221121212211222112221112121111111111111111", "positions_angstrom": [[9.02, 7.674, 6.261], [8.12, 8.041, 12.322], [4.472, 6.375, 12.879], [6.569, 7.898, 8.871], [5.704, 0.952, 7.913], [1.819, 9.477, 9.95], [7.079, 6.825, 12.61], [2.679, 1.646, 9.95], [7.184, 9.766, 6.323], [5.627, 4.313, 5.695], [6.888, 3.154, 7.58], [1.428, 3.186, 11.598], [9.786, 10.264, 6.221], [10.114, 6.482, 6.599], [3.222, 9.884, 6.541], [6.782, 3.162, 5.952], [9.631, 7.678, 12.873], [1.729, 6.804, 13.096], [4.653, 4.762, 6.961], [9.652, 3.538, 6.236], [5.599, 6.15, 10.537], [8.891, 6.602, 17.931], [3.261, 10.345, 8.093], [5.817, 2.796, 9.945], [5.847, 5.886, 12.113], [1.973, 7.857, 9.926], [0.645, 7.226, 10.666], [0.311, 6.821, 12.172], [9.175, 4.836, 8.858], [6.327, 1.685, 5.461], [5.993, 0.391, 6.389], [6.827, 10.122, 10.341], [3.569, 10.353, 13.234], [0.166, 2.249, 6.094], [3.303, 5.57, 6.536], [0.029, 5.249, 12.514], [5.41, 5.811, 7.927], [2.508, 6.942, 6.953], [5.028, 10.302, 12.51], [5.698, 2.882, 11.561], [7.639, 8.918, 9.542], [2.224, 7.022, 8.546], [3.272, 8.268, 6.461], [9.987, 6.098, 8.191], [8.67, 9.215, 6.752], [1.891, 0.118, 5.92], [8.396, 8.106, 10.718], [4.352, 3.371, 7.797], [6.645, 1.652, 12.086], [10.084, 5.055, 5.789], [0.534, 0.724, 6.624], [9.791, 4.255, 10.273], [1.067, 7.062, 6.242], [2.556, 0.746, 12.328], [6.184, 4.295, 12.191], [8.748, 9.251, 8.373], [8.274, 3.358, 5.38], [9.363, 3.619, 7.819], [5.638, 2.512, 8.386], [4.097, 2.783, 11.889], [6.531, 0.03, 11.921], [5.464, 4.692, 14.878], [10.391, 3.774, 11.72], [4.597, 10.316, 5.821], [0.81, 0.624, 8.253], [6.348, 6.304, 9.127], [2.659, 2.136, 11.505], [3.238, 7.367, 12.574], [2.168, 0.381, 9.143], [7.698, 5.417, 9.122], [7.53, 9.511, 12.753], [3.165, 7.51, 10.971], [9.157, 10.104, 19.383], [1.202, 9.36, 15.901], [3.226, 8.775, 13.323], [2.02, 0.807, 23.187], [2.055, 10.182, 19.458], [2.464, 0.769, 17.494], [3.769, 7.206, 23.619], [3.769, 10.013, 23.56], [7.268, 10.015, 23.567], [7.271, 1.956, 23.618], [3.77, 4.764, 23.565], [3.295, 0.415, 14.743], [7.276, 4.796, 16.754], [3.766, 8.814, 19.998], [9.01, 4.81, 21.611], [7.213, 3.66, 19.813], [9.018, 7.532, 21.804], [9.019, 0.81, 23.19], [5.518, 10.058, 21.606], [5.343, 3.75, 17.825], [4.744, 6.148, 17.502], [5.453, 10.109, 19.357], [2.904, 5.526, 15.457], [2.02, 6.058, 23.192], [7.269, 9.395, 19.828], [1.942, 3.375, 18.198], [9.008, 10.059, 21.606], [8.135, 2.289, 15.852], [7.267, 4.766, 23.573], [5.518, 4.81, 21.61], [5.521, 0.809, 23.191], [2.212, 8.625, 18.11], [5.615, 5.023, 19.506], [7.115, 6.223, 19.726], [3.769, 1.954, 23.617], [0.27, 3.395, 22.092], [9.805, 2.547, 14.72], [1.931, 4.898, 19.528], [2.017, 4.806, 21.609], [9.188, 3.872, 17.988], [3.771, 8.644, 22.089], [2.02, 2.279, 21.8], [5.52, 7.531, 21.806], [2.017, 10.055, 21.604], [8.847, 5.207, 19.535], [7.369, 2.719, 17.612], [0.267, 10.014, 23.557], [0.27, 7.206, 23.617], [3.722, 0.846, 19.712], [0.355, 8.838, 19.973], [0.27, 8.643, 22.088], [0.442, 0.864, 19.57], [7.27, 3.4, 22.094], [0.064, 2.432, 18.384], [7.271, 7.208, 23.62], [3.77, 3.395, 22.091], [3.877, 6.295, 19.901], [0.998, 5.38, 14.732], [0.271, 1.955, 23.616], [9.018, 6.06, 23.195], [5.522, 2.282, 21.806], [9.644, 9.143, 17.778], [0.306, 7.554, 18.028], [5.52, 6.059, 23.196], [9.02, 2.283, 21.804], [0.268, 4.764, 23.563], [2.23, 6.284, 18.003], [3.815, 2.302, 18.259], [3.799, 3.666, 19.916], [2.019, 7.529, 21.802], [0.533, 0.883, 14.291], [7.269, 8.648, 22.092], [1.127, 3.507, 14.696], [8.603, 5.866, 16.217], [7.889, 7.107, 15.301], [0.294, 1.719, 16.516], [3.719, 2.991, 16.198], [0.233, 6.151, 19.549], [9.536, 2.854, 12.695], [4.363, 4.672, 16.165], [9.432, 4.679, 14.99], [5.781, 1.245, 18.194], [3.692, 7.468, 18.475], [1.626, 0.493, 15.697], [8.648, 1.394, 18.563], [0.246, 3.689, 20.046], [0.162, 6.474, 16.208], [4.964, 8.7, 17.912]]}, "structure_after_r2SCAN": {"cell_angstrom": [10.5, 10.5, 29.0], "elements": "O Si O O O O O O O O O O O Si Si Si O O Si Si O O O O Si Si O Si Si O Si O Si O O O O Si O Si Si O O O Si O O O O O Si O O O O O O O Si O Si O Si O O Si Si Si Si O O O Hf O O Hf Hf O O O O O O O O O O O O Hf O O O Hf O Hf O O O O O O Hf O Hf O O Hf Hf Hf O O Hf O O O Hf Hf O O O O Hf O Hf Hf O Hf O Hf O Hf O O Hf Hf O O O Hf O O O Hf O W O O O O O W O O W W O O O O", "tags": "0110011100010000110011011111000110010011100000101001011000011110001100111112112222211121222111121121222111221121222211221121212211222112221112121111111111111111", "positions_angstrom": [[9.02, 7.674, 6.261], [8.186, 8.01, 12.311], [4.529, 6.37, 12.856], [6.569, 7.898, 8.871], [5.704, 0.952, 7.913], [1.816, 9.479, 9.944], [7.142, 6.799, 12.604], [2.74, 1.639, 9.916], [7.184, 9.766, 6.323], [5.627, 4.313, 5.695], [6.888, 3.154, 7.58], [1.495, 3.176, 11.52], [9.786, 10.264, 6.221], [10.114, 6.482, 6.599], [3.222, 9.884, 6.541], [6.782, 3.162, 5.952], [9.699, 7.646, 12.847], [1.82, 6.777, 13.058], [4.653, 4.762, 6.961], [9.652, 3.538, 6.236], [5.622, 6.141, 10.541], [9.176, 6.626, 17.864], [3.261, 10.345, 8.093], [5.831, 2.768, 9.943], [5.907, 5.867, 12.11], [2.002, 7.865, 9.923], [0.698, 7.208, 10.666], [0.384, 6.788, 12.169], [9.175, 4.836, 8.858], [6.327, 1.685, 5.461], [5.993, 0.391, 6.389], [6.903, 10.124, 10.326], [3.661, 10.336, 13.16], [0.166, 2.249, 6.094], [3.303, 5.57, 6.536], [0.134, 5.213, 12.478], [5.41, 5.811, 7.927], [2.508, 6.942, 6.953], [5.102, 10.254, 12.426], [5.747, 2.859, 11.56], [7.663, 8.894, 9.543], [2.224, 7.022, 8.546], [3.272, 8.268, 6.461], [9.987, 6.098, 8.191], [8.67, 9.215, 6.752], [1.891, 0.118, 5.92], [8.422, 8.059, 10.7], [4.352, 3.371, 7.797], [6.701, 1.636, 12.086], [10.084, 5.055, 5.789], [0.534, 0.724, 6.624], [9.81, 4.255, 10.259], [1.067, 7.062, 6.242], [2.628, 0.709, 12.26], [6.242, 4.276, 12.161], [8.748, 9.251, 8.373], [8.274, 3.358, 5.38], [9.363, 3.619, 7.819], [5.638, 2.512, 8.386], [4.148, 2.764, 11.895], [6.614, 0.013, 11.901], [5.737, 4.744, 14.782], [10.461, 3.753, 11.676], [4.597, 10.316, 5.821], [0.81, 0.624, 8.253], [6.348, 6.304, 9.127], [2.719, 2.121, 11.475], [3.311, 7.37, 12.535], [2.168, 0.381, 9.143], [7.698, 5.417, 9.122], [7.612, 9.492, 12.732], [3.226, 7.537, 10.936], [9.47, 10.108, 19.293], [1.453, 9.312, 15.828], [3.284, 8.772, 13.292], [2.34, 0.804, 23.091], [2.346, 10.172, 19.369], [2.68, 0.77, 17.402], [4.089, 7.202, 23.523], [4.089, 10.009, 23.464], [7.588, 10.011, 23.471], [7.591, 1.953, 23.522], [4.09, 4.76, 23.469], [3.47, 0.442, 14.658], [7.536, 4.778, 16.746], [4.083, 8.799, 19.895], [9.33, 4.807, 21.515], [7.526, 3.648, 19.703], [9.338, 7.528, 21.708], [9.339, 0.806, 23.094], [5.838, 10.055, 21.51], [5.612, 3.714, 17.748], [5.039, 6.11, 17.422], [5.771, 10.085, 19.251], [3.157, 5.464, 15.368], [2.34, 6.054, 23.096], [7.584, 9.394, 19.731], [2.25, 3.386, 18.085], [9.328, 10.055, 21.51], [8.345, 2.248, 15.791], [7.587, 4.762, 23.477], [5.838, 4.806, 21.514], [5.841, 0.805, 23.095], [2.529, 8.618, 18.015], [5.922, 5.01, 19.41], [7.422, 6.2, 19.644], [4.089, 1.95, 23.521], [0.59, 3.391, 21.996], [10.006, 2.491, 14.662], [2.241, 4.894, 19.433], [2.337, 4.802, 21.513], [9.517, 3.892, 17.884], [4.091, 8.64, 21.993], [2.34, 2.276, 21.704], [5.84, 7.527, 21.71], [2.337, 10.051, 21.508], [9.158, 5.203, 19.446], [7.639, 2.688, 17.563], [0.587, 10.01, 23.461], [0.59, 7.202, 23.521], [4.026, 0.821, 19.588], [0.667, 8.828, 19.872], [0.59, 8.639, 21.992], [0.747, 0.864, 19.495], [7.59, 3.396, 21.998], [0.367, 2.432, 18.307], [7.591, 7.204, 23.524], [4.09, 3.391, 21.995], [4.186, 6.302, 19.817], [1.249, 5.282, 14.674], [0.591, 1.951, 23.52], [9.338, 6.056, 23.099], [5.842, 2.278, 21.71], [9.962, 9.154, 17.688], [0.607, 7.547, 17.928], [5.84, 6.055, 23.099], [9.34, 2.279, 21.707], [0.588, 4.76, 23.467], [2.545, 6.27, 17.906], [4.096, 2.283, 18.164], [4.1, 3.654, 19.818], [2.339, 7.525, 21.706], [0.687, 0.788, 14.23], [7.589, 8.645, 21.996], [1.372, 3.412, 14.555], [8.877, 5.821, 16.188], [8.167, 7.041, 15.238], [0.513, 1.708, 16.432], [4.055, 2.958, 16.084], [0.546, 6.144, 19.446], [9.642, 2.803, 12.649], [4.645, 4.658, 16.074], [9.695, 4.604, 14.968], [6.088, 1.218, 18.1], [4.005, 7.462, 18.383], [1.818, 0.46, 15.626], [8.959, 1.408, 18.499], [0.564, 3.688, 19.949], [0.435, 6.402, 16.151], [5.276, 8.676, 17.799]]}, "run_times": ["melt and quench of 2 cells with the learned potential PET-MAD, 64 runs (160 atoms): 2,167 to 4,503 s each on 4 vCPUs (AMD EPYC, Intel Xeon).", "r²SCAN relaxation, 128 runs (160 atoms): 120 to 863 s each on 16 vCPUs (AMD EPYC, Intel Xeon).", "HSE06 single point, 4 runs (160 atoms): 440 to 1,287 s each on 16 vCPUs (AMD EPYC, Intel Xeon)."]}